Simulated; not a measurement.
{"formula": "K2NaCrF6", "space_group": "Fm-3m", "property": "magnetic ground state among collinear orders", "method": {"name": "r²SCAN+U (U = 1 eV on Cr)", "program": "dft", "known_error": "On oxides and halides with a U in our tests, it told rightly whether a magnet has a net moment or is an antiferromagnet in 158 of 184, missed measured ordered moments by 0.3 μB on average, and gave an order to 10 of 11 that really have none. Its competing phases and elements may have used one too. Put on one zero, their energies agreed within 0.13 meV per atom in nine of ten, but about one magnetic run in fifty ended in another state."}, "notes": ["The moments are spins alone, and a site's is that within a sphere whose radius is about 0.4 of its atom's shortest bond.", "In our tests on five chlorides and bromides, the gap in r²SCAN with a U was up to 1.5 eV too narrow. We have tested no fluoride, whose gap may be several eV too narrow."], "caution": "Some of these results are doubtful; see the notes after them.", "values": {"magnetic_order": "ferromagnetic", "kind_of_order_is_decided_in_this_method": false, "net_moment_μB_per_formula_unit": 3.0, "magnetisation_T": 0.25, "site_moments_μB": {"Cr": 2.4}, "list_of_orders": [{"order": "spins opposed in 2/3 of the Cr–Cr pairs at 5.83 Å", "energy_meV_per_magnetic_atom": -0.2}, {"order": "spins opposed in half of the Cr–Cr pairs at 5.83 Å", "energy_meV_per_magnetic_atom": -0.2}, {"order": "parallel spins", "energy_meV_per_magnetic_atom": 0}, {"order": "no moments", "energy_meV_per_magnetic_atom": 3855}]}, "structure": {"cell": {"a": 8.239}, "sites": [["K", "8c", 0.25, 0.25, 0.25], ["Na", "4a", 0, 0, 0], ["Cr", "4b", 0.5, 0.5, 0.5], ["F", "24e", 0.2682, 0, 0]], "relaxed_in": "r²SCAN+U (U = 1 eV on Cr)", "starting_structure": "a measured one from the Crystallography Open Database"}, "ground_state": {"method": "r²SCAN+U", "program": "dft", "energy_above_hull_meV_per_atom": 0}, "notes_on_the_results": {"notes": ["By their coarse meshes of k-points, the list's energies can be several meV off.", "The lowest orders that were compared lie within 1 meV per magnetic atom of each other, so in this method the crystal would order only below about 10 K, if at all, unless other pairs of spins couple more strongly.", "The magnetic order is undecided, since the lowest states are too close to rank with confidence. One of them has opposed spins and no net moment, and the values are for another.", "No state is clearly lower than this one, of those found from four collinear starts. The list's distances and energies, per Cr, are from rougher runs with fewer k-points, on the structure relaxed from parallel spins. With the full k-points, and relaxed only where that promised a gain, the best other state lies 0.2 meV per Cr lower. That is so slight that parallel spins are shown by convention. The gap depends on the order: in r²SCAN+U and on the same k-points, another state, with opposed spins and no net moment, has a gap that is 0.07 eV wider. In the rougher runs, an opposed order at −0.2 meV per Cr has a gap in r²SCAN+U that is 0.16 eV wider than parallel spins'. In the list, the state at +3855 is a metal."]}}